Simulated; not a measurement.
{"formula": "BaCuSeF", "space_group": "P4/nmm", "property": "spin–orbit splittings at the band edges", "method": {"name": "r²SCAN with spin–orbit coupling", "program": "dft", "known_error": "In our tests on 11 semiconductors with no atom heavier than tellurium, r²SCAN's split-off energies were typically 5% under the measured ones (in Carrier and Wei, arXiv:cond-mat/0403409), while its gaps are usually too narrow, and its spin splittings have had only one test against measurement (Sakano et al., arXiv:1205.3005)."}, "notes": ["The bands, and so the gap, were made self-consistent with spin–orbit coupling, with no atom moved.", "The crystal has an inversion, which with time reversal keeps every level twofold, so no band's spins are split.", "The remaining notes are on the crystal's structure and ground state.", "r²SCAN puts Cu's and Ag's filled d levels too high, so such a compound's gap is typically 0.6 to 1.1 eV too narrow, and can close."], "values": {"r²SCAN_gap_without_the_coupling_eV": 1.73, "r²SCAN_gap_with_the_coupling_eV": 1.68, "valence_top_at": "Γ", "conduction_bottom_at": "Γ", "valence_spin_splitting_meV": 0, "valence_spin_splitting_coefficient_α_eV_Å": 0, "conduction_spin_splitting_meV": 0, "conduction_spin_splitting_coefficient_α_eV_Å": 0}, "measured": ["Measured: band gap 3.0 eV (298 K, bulk sample, undoped).", "Measured: band gap 3.0 eV (P4/nmm, 298 K, bulk, undoped)."], "structure": {"origin_choice": 2, "cell": {"a": 4.221, "c": 9.174}, "sites": [["Ba", "2c", 0.25, 0.25, 0.3289], ["Cu", "2a", 0.75, 0.25, 0], ["Se", "2c", 0.25, 0.25, 0.8484], ["F", "2b", 0.75, 0.25, 0.5]], "relaxed_in": "r²SCAN", "starting_structure": "a calculated one from the Materials Project"}, "ground_state": {"method": "r²SCAN", "program": "dft", "energy_above_hull_meV_per_atom": 0, "magnetic_order": "none"}, "notes_on_the_results": {"notes": ["Without the coupling, neither edge is a threefold level that lies clear of the other bands, so no split-off energy is given."]}, "run_times": {"this_property": ["r²SCAN+SOC single point with band energies (8 atoms, 64 k-points, with a search for the band edges): 27 s on 16 vCPUs (AMD EPYC)."]}}